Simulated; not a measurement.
{"formula": "Ti3SiN", "space_group": "Cmcm", "property": "relaxed structure and formation energy", "method": {"name": "r²SCAN", "program": "dft", "known_error": "On compounds other than oxides and halides in our tests, it missed measured formation enthalpies by 0.06 eV per atom and volumes by 1.6% on average. Its competing phases and elements may have used one too. Put on one zero, their energies agreed within 0.13 meV per atom in nine of ten, but about one magnetic run in fifty ended in another state."}, "notes": ["A learned potential took the relaxation's first steps, and DFT finished it. No distortion of lower symmetry was looked for, except any that an order of spins or orbitals brings, so the crystal may be unstable against one.", "The hull is built from a list of measured and predicted phases of these elements, in the same method. Most of those were relaxed by a learned potential and then loosely by DFT, which in a few left the potential's cell as it was.", "In our tests the cohesive energies of 22 transition metals missed by 0.4 eV per atom on average, and a compound carries its elements' errors in proportion.", "The states at the Fermi level are averaged over about 0.1 eV.", "A label such as Ti1 counts that element's sites, in the structure's order.", "The formation energy is relative to ω-Ti (lower in r²SCAN than its usual form), diamond Si and N₂ molecules.", "Our list of phases has no other structure of this formula, so none was compared."], "values": {"formation_energy_eV_per_atom": -1.291, "energy_above_hull_meV_per_atom": 0, "cohesive_energy_eV_per_atom": 5.99, "band_gap_eV": 0.0, "states_at_fermi_level_per_eV_per_atom": 0.46, "unenhanced_sommerfeld_coefficient_mJ_per_K2_per_mol_of_atoms": 1.09, "density_g_per_cm3": 4.74, "volume_Å3_per_atom": 13.01, "magnetic_order": "none", "dimensions_of_bonding": 3, "is_polar": false, "nearest_neighbours_Å": {"Ti–N": 2.08, "Ti–Si": 2.56}, "neighbours": {"Ti1": "2 N at 2.08 Å (151° apart), 3 Si (2 at 2.56 and 1 at 3.16 Å) and 10 Ti (4 at 2.93, 4 at 2.98 and 2 at 3.12 Å)", "Ti2": "2 N at 2.10 Å (96° apart), 3 Si (2 at 2.59 and 1 at 2.68 Å) and 10 Ti at 2.81 to 3.24 Å", "Si": "9 Ti (8 at 2.56 to 2.68 and 1 at 3.16 Å) and 2 Si at 3.12 Å", "N": "6 Ti (2 at 2.08 and 4 at 2.10 Å) [NTi₆ octahedron, angles 84 to 96°]"}, "lowest_mixture_of_other_formulas": [{"formula": "Ti5Si3", "space_group": "P6_3/mcm", "share_of_atoms": 0.533, "formation_energy_eV_per_atom": -0.802, "structure_is_from": "the Materials Project"}, {"formula": "Ti6N5", "space_group": "C2/m", "share_of_atoms": 0.367, "formation_energy_eV_per_atom": -1.854, "structure_is_from": "Alexandria"}, {"formula": "Ti2N", "space_group": "P4_2/mnm", "share_of_atoms": 0.1, "formation_energy_eV_per_atom": -1.458, "structure_is_from": "the Materials Project"}], "energy_above_that_mixture_meV_per_atom": -38}, "structure": {"cell": {"a": 3.123, "b": 10.369, "c": 8.037}, "sites": [["Ti", "4c", 0, 0.0503, 0.25], ["Ti", "8f", 0, 0.37, 0.0483], ["Si", "4c", 0, 0.7458, 0.25], ["N", "4a", 0, 0, 0]], "relaxed_in": "r²SCAN", "before_relaxation": {"source": "a calculated one, made by putting other elements into a structure from the Materials Project or the Crystallography Open Database and relaxing it with the learned potential PET-OMat", "space_group": "Cmcm", "cell": {"a": 3.13, "b": 10.397, "c": 8.084}, "sites": [["Ti", "4c", 0, 0.0471, 0.25], ["Ti", "8f", 0, 0.369, 0.0458], ["Si", "4c", 0, 0.746, 0.25], ["N", "4a", 0, 0, 0]]}}, "notes_on_the_results": {"notes": ["The relaxed crystal is itself among the listed phases, one from Alexandria.", "No lower state came from starting with parallel spins."]}, "run_times": {"relaxation_and_ground_state": ["The learned potential PET-MAD, first guess at the structure, which DFT may not use (10 atoms): 11 s on 4 vCPUs (AMD EPYC).", "r²SCAN single point, 5 runs (10 atoms): from 8 s (80 k-points, spin-polarised) to 16 s (288 k-points, spin-polarised, light settings) on 4 vCPUs, summing to 60 s.", "r²SCAN relaxation, 2 runs (10 atoms, 6 steps): 35 s (648 k-points) and 44 s (288 k-points) on 4 vCPUs.", "r²SCAN single point with band energies (10 atoms, 432 k-points, bands at 283 k-points): 21 s on 4 vCPUs (Intel Xeon 6975P-C).", "Together these used 11 vCPU-minutes."]}}